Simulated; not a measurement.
{"material": "amorphous SiO₂/largely crystalline HfO₂ with an oxide layer of 75% Ge and 25% Ce", "family": "dipole layers between amorphous silica and largely crystalline hafnia", "design": {"dopant": "Ge", "codopant": "Ce", "share": 25}, "added_cations_1e14_per_cm2": {"Ce": 1.81, "Ge": 5.44}, "method": "Learned potentials made this structure. NEP89 quenched the two films, and PET-MAD relaxed them, and then, with every mass set to 25 u, melted the middle of the stack at 5000 K, held it at 3200 K for 4.5 ps, cooled it to 1400 K in 9 ps and then to 100 K, and relaxed it. r²SCAN at 500 eV (PAW, Γ point, dipole correction) then relaxed it for up to 12 steps, towards 0.12 eV/Å. Atoms tagged 0 stayed where the potentials put them, and those tagged 2 moved as one body. The undoped stacks' and crystalline oxides' values were calculated beforehand in the DFT code, with the same PAW files. A threshold shift is the vacuum step of a blank, which is the same stack with a layer of HfO₂, less this stack's.", "check_against_measurements": "This method missed its check: for six elements, differences between mean shifts were 0.32 V off, where 0.25 was allowed and predicting no change gives 0.44. That supports a large change's direction, and not its size. The other quantities are unchecked. No measured shift was compared for Ce. No measured shift was compared for Ge.", "limits": "There is no silicon channel, gate metal or fixed charge, and the layer was put at the interface by hand. The potentials have no explicit long-range electrostatics. PET-MAD's energies favour large dipoles more than r²SCAN's do, so it probably exaggerates differences between layers. The slab's free faces can set its gap. The melt's height is fixed by an assumed volume for each oxide, which the added thickness mostly repeats.", "note": "This is one small glass. Its step scatters from glass to glass by 0.6 to 1.2 V, depending on the layer, so only the mean of many is a prediction. A state's shares are as the DFT code divides it among the atoms, and another division would give other shares.", "zero_of_the_shifts": "The blank only adds HfO₂ to HfO₂, which should shift nothing, yet its vacuum step lies 0.26 ± 0.05 V from that of the stack with no layer, for an unknown cause. So the zero of these shifts is unsure by about that much, and those from the blank were mostly more negative than the measured ones.", "threshold_shift_of_all_cells_V": {"mean": -0.281, "standard_error": 0.07, "cells": 121, "mean_from_the_stack_with_no_layer": -0.006}, "r2SCAN": {"vacuum_step_hafnia_less_silica_eV": -1.436, "slab_gap_eV": 1.414, "highest_filled_state_shares": {"Si": 0.0, "O": 0.94, "Hf": 0.04, "Ge": 0.02, "Ce": 0.0}, "lowest_empty_state_shares": {"Si": 0.0, "O": 0.04, "Hf": 0.0, "Ge": 0.0, "Ce": 0.96}, "threshold_shift_V": -0.539, "largest_force_left_eV_per_angstrom": 0.073, "dopants": {"Ce": {"effective_coordination_number": 4.49, "oxygen_bond_angstrom": 2.193, "share_of_its_oxygens_on_Si": 0.4, "share_of_its_oxygens_on_Hf": 0.4}, "Ge": {"effective_coordination_number": 4.44, "oxygen_bond_angstrom": 1.799, "share_of_its_oxygens_on_Si": 0.25, "share_of_its_oxygens_on_Hf": 0.58}}, "Si_O_Si_bridges": 42, "oxygens_on_one_Si": 12, "O_O_bonds": 0}, "structure_from_the_learned_potentials": {"cell_angstrom": [10.5, 10.5, 29.0], "elements": "Si Si O O O Si O Si Si O O Si O O Si O O O O O O Si O O Si Si Si Si O O O Si O O O O Si O Si O O O O O Si O O O Si O O Si O Si O O Si O O O Si O Si O O O O O Si O Si O O O O Hf O Hf O Hf O O Hf O Hf Hf O O Hf O O O Hf O Hf O Hf O O O Hf O Hf O Hf Hf O Hf O O O O O O O O O O O O Hf O O O O Hf Hf O O Hf O O O Hf Hf Hf O Hf O O Hf O O O O O Ge O O O Ge O O O O Ge O O O Ce Ge Ge O O Ce O Ge O", "tags": "011011000100011110110110101111011001110111111100100100111010000011000100212111112222122221121212211111221112212111212121221212121222212221112211111111111111111111111111", "positions_angstrom": [[5.265, 9.789, 6.123], [7.615, 5.724, 9.217], [1.696, 5.634, 13.437], [4.364, 3.748, 6.528], [8.753, 5.249, 10.311], [1.625, 4.262, 12.58], [2.082, 4.79, 7.178], [4.171, 7.804, 8.136], [0.012, 1.104, 6.85], [3.337, 9.718, 11.841], [4.382, 6.175, 7.855], [0.307, 8.926, 5.858], [2.952, 1.602, 7.333], [3.402, 3.847, 15.615], [10.236, 8.414, 11.029], [0.693, 3.285, 13.463], [5.496, 5.547, 12.448], [5.263, 8.869, 7.5], [9.773, 2.847, 10.646], [8.215, 3.272, 12.76], [6.665, 4.502, 8.648], [3.95, 8.314, 11.298], [1.808, 2.938, 9.046], [0.81, 10.486, 5.961], [3.553, 5.256, 16.434], [8.231, 9.89, 6.095], [1.612, 7.059, 12.767], [6.36, 6.769, 11.762], [3.174, 3.869, 12.366], [8.615, 0.867, 11.682], [0.596, 0.721, 8.348], [4.735, 2.962, 15.328], [0.917, 4.68, 11.157], [3.448, 6.298, 5.487], [4.139, 8.991, 5.197], [7.782, 7.108, 12.418], [2.018, 10.371, 11.172], [7.283, 2.44, 10.224], [2.056, 1.378, 8.666], [1.059, 9.212, 10.555], [9.329, 8.188, 9.724], [1.336, 8.212, 13.892], [6.589, 6.585, 10.147], [5.239, 3.275, 13.786], [10.123, 4.355, 10.241], [1.089, 0.711, 12.204], [1.498, 8.148, 5.067], [10.365, 4.466, 8.654], [8.394, 2.432, 11.379], [6.758, 9.815, 5.436], [2.825, 8.132, 7.278], [6.076, 3.265, 9.577], [8.307, 6.558, 7.947], [2.994, 7.885, 5.67], [3.984, 8.161, 9.686], [2.687, 0.67, 9.94], [4.788, 4.075, 12.394], [8.932, 0.849, 6.486], [0.236, 7.093, 11.853], [9.318, 9.075, 5.169], [3.603, 5.219, 6.748], [0.397, 2.699, 6.739], [4.455, 2.186, 7.134], [5.073, 0.924, 6.297], [5.173, 3.585, 10.886], [2.914, 7.21, 11.854], [5.297, 2.321, 8.533], [10.45, 8.149, 7.276], [1.056, 3.74, 7.848], [5.409, 8.086, 11.904], [9.045, 8.014, 8.106], [8.076, 9.159, 7.528], [2.05, 5.702, 23.873], [9.447, 0.952, 14.269], [9.046, 5.702, 23.87], [9.074, 8.469, 17.866], [2.275, 6.109, 16.023], [3.694, 6.02, 19.831], [4.908, 6.044, 16.121], [7.213, 0.581, 19.826], [9.039, 2.893, 23.929], [2.044, 0.452, 23.879], [0.297, 1.744, 23.507], [0.3, 0.49, 21.924], [9.068, 3.529, 18.109], [9.052, 9.581, 22.41], [9.05, 0.453, 23.881], [0.296, 3.216, 22.121], [3.798, 6.992, 23.505], [0.992, 8.18, 16.773], [2.112, 7.212, 20.435], [5.547, 8.142, 23.933], [6.802, 5.612, 16.494], [5.543, 0.452, 23.866], [2.034, 8.409, 18.654], [7.305, 0.485, 21.923], [2.048, 4.33, 22.402], [9.056, 4.751, 20.145], [2.12, 4.535, 20.248], [7.131, 4.874, 18.516], [5.585, 3.253, 18.694], [5.544, 9.712, 20.253], [9.043, 4.327, 22.404], [7.284, 5.738, 21.923], [0.097, 6.489, 19.923], [3.769, 0.679, 19.691], [5.79, 3.465, 16.502], [5.54, 4.332, 22.406], [2.05, 2.894, 23.93], [1.49, 6.339, 18.4], [2.048, 8.144, 23.931], [8.577, 7.277, 19.9], [2.131, 9.809, 20.229], [5.489, 1.749, 20.049], [7.302, 8.462, 22.121], [9.064, 10.482, 20.379], [5.543, 5.7, 23.884], [0.084, 8.468, 19.322], [3.786, 0.483, 21.918], [3.648, 4.808, 18.059], [5.548, 9.573, 22.402], [5.54, 2.892, 23.93], [1.084, 0.09, 15.414], [3.799, 8.458, 22.113], [7.521, 9.629, 18.492], [3.792, 1.743, 23.499], [1.965, 3.298, 18.737], [3.795, 3.206, 22.105], [5.847, 6.853, 19.884], [7.297, 6.991, 23.507], [0.3, 8.462, 22.111], [0.302, 5.739, 21.918], [7.29, 3.212, 22.111], [0.379, 0.504, 19.706], [0.3, 6.996, 23.501], [2.049, 9.58, 22.404], [3.802, 5.735, 21.922], [5.819, 8.452, 18.569], [2.096, 1.764, 20.067], [9.49, 2.03, 16.458], [7.293, 1.746, 23.502], [9.053, 8.142, 23.933], [0.564, 4.184, 17.358], [5.214, 4.433, 20.259], [10.192, 5.943, 15.195], [9.656, 6.424, 17.785], [9.922, 0.386, 12.702], [2.577, 10.431, 17.902], [7.484, 6.214, 14.786], [9.612, 9.178, 12.357], [9.927, 0.343, 16.06], [3.914, 7.696, 18.504], [3.761, 2.296, 18.293], [9.052, 9.211, 15.862], [7.118, 7.431, 17.376], [3.836, 0.13, 16.617], [8.36, 4.23, 16.347], [10.122, 10.382, 17.841], [7.545, 2.278, 18.711], [9.393, 3.43, 14.603], [0.639, 5.97, 16.773], [7.44, 5.936, 19.997], [4.342, 1.385, 15.514], [5.073, 10.304, 17.809], [8.964, 7.433, 14.146], [0.012, 2.398, 19.039], [1.761, 8.981, 15.412], [3.487, 9.229, 15.587]]}, "structure_after_r2SCAN": {"cell_angstrom": [10.5, 10.5, 29.0], "elements": "Si Si O O O Si O Si Si O O Si O O Si O O O O O O Si O O Si Si Si Si O O O Si O O O O Si O Si O O O O O Si O O O Si O O Si O Si O O Si O O O Si O Si O O O O O Si O Si O O O O Hf O Hf O Hf O O Hf O Hf Hf O O Hf O O O Hf O Hf O Hf O O O Hf O Hf O Hf Hf O Hf O O O O O O O O O O O O Hf O O O O Hf Hf O O Hf O O O Hf Hf Hf O Hf O O Hf O O O O O Ge O O O Ge O O O O Ge O O O Ce Ge Ge O O Ce O Ge O", "tags": "011011000100011110110110101111011001110111111100100100111010000011000100212111112222122221121212211111221112212111212121221212121222212221112211111111111111111111111111", "positions_angstrom": [[5.265, 9.789, 6.123], [7.613, 5.72, 9.203], [1.698, 5.543, 13.357], [4.364, 3.748, 6.528], [8.727, 5.203, 10.306], [1.634, 4.164, 12.518], [2.082, 4.79, 7.178], [4.171, 7.804, 8.136], [0.012, 1.104, 6.85], [3.329, 9.672, 11.838], [4.382, 6.175, 7.855], [0.307, 8.926, 5.858], [2.952, 1.602, 7.333], [3.284, 3.726, 15.415], [10.261, 8.36, 10.977], [0.72, 3.158, 13.382], [5.485, 5.509, 12.397], [5.263, 8.869, 7.5], [9.79, 2.782, 10.564], [8.237, 3.148, 12.664], [6.665, 4.502, 8.648], [3.952, 8.28, 11.29], [1.814, 2.936, 9.042], [0.81, 10.486, 5.961], [3.422, 5.128, 16.247], [8.231, 9.89, 6.095], [1.603, 6.951, 12.658], [6.337, 6.736, 11.714], [3.183, 3.81, 12.259], [8.652, 0.754, 11.525], [0.596, 0.721, 8.348], [4.63, 2.847, 15.174], [0.9, 4.609, 11.126], [3.448, 6.298, 5.487], [4.139, 8.991, 5.197], [7.789, 7.044, 12.323], [2.026, 10.324, 11.14], [7.316, 2.37, 10.121], [2.056, 1.378, 8.666], [1.079, 9.163, 10.507], [9.307, 8.183, 9.71], [1.26, 8.102, 13.758], [6.567, 6.587, 10.101], [5.229, 3.197, 13.684], [10.099, 4.312, 10.223], [1.081, 0.646, 12.167], [1.498, 8.148, 5.067], [10.365, 4.466, 8.654], [8.417, 2.326, 11.276], [6.758, 9.815, 5.436], [2.825, 8.132, 7.278], [6.116, 3.242, 9.543], [8.307, 6.558, 7.947], [2.994, 7.885, 5.67], [3.992, 8.165, 9.68], [2.694, 0.655, 9.93], [4.79, 4.031, 12.323], [8.932, 0.849, 6.486], [0.248, 6.999, 11.718], [9.318, 9.075, 5.169], [3.603, 5.219, 6.748], [0.397, 2.699, 6.739], [4.455, 2.186, 7.134], [5.073, 0.924, 6.297], [5.23, 3.541, 10.851], [2.93, 7.141, 11.797], [5.297, 2.321, 8.533], [10.45, 8.149, 7.276], [1.056, 3.74, 7.848], [5.408, 8.058, 11.908], [9.045, 8.014, 8.106], [8.076, 9.159, 7.528], [1.842, 5.579, 23.667], [9.335, 0.855, 14.148], [8.838, 5.579, 23.664], [8.883, 8.34, 17.724], [2.142, 5.985, 15.879], [3.49, 5.914, 19.63], [4.78, 5.91, 15.927], [7.004, 0.455, 19.624], [8.831, 2.77, 23.723], [1.836, 0.328, 23.673], [0.089, 1.62, 23.301], [0.093, 0.367, 21.718], [8.869, 3.402, 17.954], [8.844, 9.458, 22.204], [8.842, 0.33, 23.675], [0.088, 3.093, 21.915], [3.59, 6.869, 23.3], [0.85, 8.05, 16.571], [1.916, 7.097, 20.25], [5.339, 8.019, 23.727], [6.672, 5.501, 16.318], [5.335, 0.328, 23.66], [1.837, 8.296, 18.458], [7.097, 0.362, 21.717], [1.84, 4.206, 22.196], [8.873, 4.618, 19.942], [1.925, 4.414, 20.041], [6.938, 4.759, 18.339], [5.39, 3.135, 18.516], [5.334, 9.59, 20.05], [8.835, 4.204, 22.198], [7.076, 5.615, 21.717], [-0.083, 6.352, 19.732], [3.577, 0.552, 19.496], [5.647, 3.343, 16.368], [5.333, 4.209, 22.2], [1.842, 2.771, 23.724], [1.318, 6.209, 18.227], [1.84, 8.021, 23.726], [8.385, 7.144, 19.7], [1.922, 9.696, 20.022], [5.287, 1.632, 19.861], [7.094, 8.339, 21.915], [8.857, 10.338, 20.17], [5.335, 5.577, 23.678], [-0.106, 8.314, 19.142], [3.578, 0.36, 21.712], [3.5, 4.679, 17.87], [5.34, 9.45, 22.196], [5.332, 2.769, 23.724], [0.953, -0.017, 15.252], [3.591, 8.335, 21.907], [7.329, 9.5, 18.305], [3.585, 1.62, 23.293], [1.783, 3.163, 18.544], [3.587, 3.083, 21.899], [5.647, 6.748, 19.7], [7.089, 6.868, 23.302], [0.093, 8.339, 21.905], [0.094, 5.616, 21.712], [7.082, 3.089, 21.905], [0.175, 0.405, 19.54], [0.092, 6.873, 23.295], [1.841, 9.457, 22.198], [3.594, 5.612, 21.716], [5.621, 8.327, 18.369], [1.915, 1.652, 19.879], [9.356, 1.903, 16.336], [7.085, 1.622, 23.296], [8.845, 8.019, 23.727], [0.393, 4.045, 17.155], [5.028, 4.327, 20.069], [10.101, 5.72, 14.992], [9.481, 6.305, 17.544], [9.911, 0.307, 12.614], [2.441, 10.292, 17.696], [7.414, 6.224, 14.683], [9.629, 9.087, 12.317], [9.793, 0.22, 15.908], [3.715, 7.582, 18.304], [3.572, 2.163, 18.081], [8.91, 9.093, 15.699], [6.94, 7.304, 17.22], [3.717, 0.042, 16.432], [8.196, 4.096, 16.174], [9.995, 10.238, 17.674], [7.357, 2.157, 18.533], [9.402, 3.32, 14.521], [0.5, 5.824, 16.594], [7.226, 5.826, 19.811], [4.232, 1.272, 15.31], [4.948, 10.214, 17.62], [8.948, 7.349, 14.044], [-0.178, 2.288, 18.883], [1.66, 8.888, 15.263], [3.383, 9.136, 15.405]]}, "run_times": ["melt and quench of 2 cells with the learned potential PET-MAD, 64 runs (168 atoms): 2,099 to 6,248 s each on 4 vCPUs (AMD EPYC, Intel Xeon).", "r²SCAN relaxation, 127 runs (168 atoms): 336 to 10,335 s each on 16 vCPUs (AMD EPYC, Intel Xeon).", "HSE06 single point, 4 runs (168 atoms): 605 to 1,280 s each on 16 vCPUs (AMD EPYC, Intel Xeon)."]}